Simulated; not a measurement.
{"material": "Mo₂C on Cd₂SeTe(001)", "family": "semiconductors under one contact", "design": {"semiconductor": "Cd2SeTe", "face": "(001)", "contact": "Mo2C"}, "name": "Mo₂C on Cd₂SeTe(001)", "semiconductor": "Cd2SeTe", "semiconductor_face": "(001)", "contact": "Mo2C", "contact_structure": "ζ-Fe₂N type", "contact_space_group": "Pbcn", "spin": "none, so any magnetic order is left out", "terminating_element": null, "segregated_element": null, "method": "Periodic cells of alternating semiconductor and contact, each with two interfaces and its own orientation of the contact, which takes the strain. The learned potential PET-MAD chose each cell's endings and arrangement. Our DFT code then relaxed all but the semiconductor's middle in r²SCAN (PAW, 480 eV). A barrier joins r²SCAN's Fermi level to the bulk's HSE06 band edges through the electrostatic potential in that middle, with spin–orbit coupling in the valence edge. It and the interface energy are means of the cell's two interfaces. The interface energy is against the bulk semiconductor and the strained contact, whose strain energy is the learned potential's, at the chemical potentials given, which are in the middle of any range that is left free, and against the pure element for any added atoms. That with no reservoir has each cell at the potentials that favour it least, of those that the two crystals allow with the difference between the two mixed elements held as given. A relaxation has settled once its forces are under 0.12 eV/Å and the next step promises under 0.03 eV, or once they are under 0.35 eV/Å and two steps have gained under 0.03 eV.", "check_against_measurements": {"summary": "The calculated electron barriers were compared with 84 published values, for cleanly laid metals and a few silicides on 16 semiconductors, and their difference between two semiconductors under one contact was 0.42 eV off (root mean square), or 0.38 eV without two partly finished cases. Diamond, SiC, GaN and ZnO were then set aside, as their barriers had been 0.6 to 1.2 eV off in separate checks of changing the contact, and on the other eleven it was 0.30 eV off, against 0.58 eV for predicting none, with barriers that were 0.16 eV too low on average, and nearly 0.4 eV on ZnS, ZnTe and CdTe. The difference between two contacts on one III–V crystal was worse than predicting none, and so was that between two nitrides or other such compounds on Si or Ge. On Ge, counting a later comparison, six of the seven contacts that were calculated under 0.35 eV measure 0.49 to 0.60. The ordered alloys, InAs, GaSb, AlSb, AlP, BP, BAs, BeTe, CdSe, the polar faces of CdS, compound contacts on any of these but Si and Ge, hole barriers, interface energies and the effect of changing the face are unchecked.", "properties": {"electron barrier": {"bar": "missed, with an error in a change of 0.42 eV, against a bar of 0.40 and 1.50 for predicting no change, once two partly finished cases are counted", "least_change_taken_as_resolved": "0.45 eV"}}, "failed": {"a barrier's change between two contacts on one III–V crystal": "an error in a change of 0.22 eV, against a bar of 0.40 and 0.17 for predicting no change", "a barrier's change between two nitrides or other such compounds on Si or Ge": "an error in a change of 0.36 eV, against a bar of 0.40 and 0.26 for predicting no change"}}, "notes": ["with one cell, the barrier is that of the arrangement found, and another search could give a different one", "every interface is clean and at 0 K; the search lets the outer 3 to 4 Å of each crystal mix, which for a reactive metal can take up most or all of the contact, as that may be only 11 Å thick", "the search is short and can miss the lowest arrangement, and the barriers have no image lowering or band bending", "the k-mesh is shifted to leave out the zone's centre, so states at a band's very edge aren't sampled; a negative barrier means that the Fermi level lies in the band, and its size is rough", "VASP supplied the band edges' small steps from the k-mesh to the true extrema, and the spin–orbit shift", "the two mixed elements' chemical potentials differ as the energies of formation of CdSe and CdTe do, or as nearly as the contact allows", "Cd₂SeTe is an ordered crystal, which stands for the alloy with equal parts", "a parent compound's calculated gap is 0.2 to 0.4 eV too narrow, so this crystal's is probably narrower than the real alloy's"], "caution": "Some of these results are doubtful; see the notes after them.", "electron_barrier_eV": 0.26, "hole_barrier_eV": 0.84, "hse06_band_gap_eV": 1.1, "interface_energy_J_per_m2": 1.98, "interface_energy_with_no_reservoir_J_per_m2": 2.31, "values_are": "means over the cells", "cells_without_a_result": 0, "barrier_standard_error_eV": 0.16, "barrier_standard_error_is": "from the difference between a cell's two interfaces", "chemical_potentials_against_the_elements_eV": {"Cd": -0.55, "Se": -0.95, "Te": -0.55, "Mo": -0.13, "C": -0.26}, "cells": [{"contact_face": "(010)", "contact_strains_percent": [6.5, -3.4], "area_angstrom2": 101.3, "formula": "C47Cd40Mo96Se25Te22", "electron_barrier_eV": 0.26, "hole_barrier_eV": 0.84, "interface_energy_J_per_m2": 1.98, "rough_electron_barriers_at_the_semiconductors_upper_and_lower_faces_from_the_field_in_its_middle_eV": [0.1, 0.42], "depth_of_the_deepest_atom_whose_bonding_differs_from_the_bulks_angstrom": 4.6, "k_mesh": [4, 4, 1], "largest_force_eV_per_angstrom": 0.107, "relaxation_settled": true, "thickest_mixed_layer_angstrom": 0.0, "contact_atoms": 143, "contact_atoms_over_3.6_angstrom_from_the_semiconductors": 102, "structure_from_the_learned_potential": {"lattice_angstrom": [[-9.0, 4.501, 0.0], [-4.5, -9.002, 0.0], [1.111, 1.119, 44.828]], "species": ["C", "Mo", "C", "Mo", "Mo", "Mo", "C", "Mo", "Mo", "Mo", "C", "Mo", "Mo", "Mo", "Mo", "Mo", "Mo", "Mo", "Mo", "C", "C", "C", "C", "Mo", "C", "Mo", "Mo", "Mo", "Mo", "C", "C", "Mo", "C", "Mo", "Mo", "Mo", "Se", "Se", "Te", "Cd", "Cd", "Se", "Se", "Se", "Cd", "Cd", "Cd", "Te", "Te", "Te", "Te", "Te", "Cd", "Cd", "Cd", "Cd", "Cd", "Se", "Se", "Se", "Se", "Se", "Cd", "Cd", "Cd", "Cd", "Cd", "Te", "Te", "Te", "Te", "Te", "Cd", "Cd", "Cd", "Cd", "Cd", "Se", "Se", "Se", "Se", "Se", "Cd", "Cd", "Cd", "Cd", "Cd", "Te", "Te", "Te", "Te", "Te", "Cd", "Cd", "Cd", "Cd", "Cd", "Se", "Se", "Se", "Se", "Se", "Cd", "Cd", "Cd", "Cd", "Cd", "Te", "Te", "Te", "Te", "Te", "Cd", "Cd", "Cd", "Cd", "Cd", "Se", "Se", "Se", "Te", "Se", "Se", "Mo", "Mo", "Mo", "Mo", "C", "C", "Mo", "C", "Mo", "Mo", "Mo", "C", "C", "Mo", "C", "C", "Mo", "Mo", "Mo", "Mo", "Mo", "Mo", "Mo", "C", "Mo", "Mo", "Mo", "C", "Mo", "Mo", "C", "Mo", "C", "Mo", "Mo", "C", "C", "C", "C", "Mo", "Mo", "Mo", "Mo", "Mo", "Mo", "Mo", "Mo", "Mo", "Mo", "Mo", "Mo", "Mo", "Mo", "Mo", "Mo", "C", "C", "C", "C", "C", "C", "C", "C", "Mo", "Mo", "Mo", "Mo", "Mo", "Mo", "Mo", "Mo", "Mo", "Mo", "Mo", "Mo", "Mo", "Mo", "Mo", "Mo", "C", "C", "C", "C", "C", "C", "C", "C", "Mo", "Mo", "Mo", "Mo", "Mo", "Mo", "Mo", "Mo", "Mo", "Mo", "Mo", "Mo", "Mo", "Mo", "Mo", "Mo", "C", "C", "C", "C"], "cartesian_positions_angstrom": [[-9.837, 1.216, -18.732], [-7.22, -7.628, -18.662], [-7.594, -5.545, -18.717], [-3.498, -5.733, -18.659], [-11.654, -5.338, -18.618], [-4.921, -3.123, -18.619], [-12.089, -3.285, -18.666], [-5.738, 0.984, -18.594], [-1.239, -1.198, -18.611], [-9.472, -0.871, -18.568], [-5.358, -1.066, -18.559], [-7.904, -3.457, -18.542], [-6.04, -5.421, -17.281], [-8.369, 1.47, -17.252], [-2.327, -3.444, -17.265], [-3.735, -0.869, -17.177], [-4.641, -7.971, -17.22], [-9.038, -5.688, -17.204], [-10.608, -3.068, -17.187], [-4.216, 1.197, -17.126], [-8.653, 3.511, -17.104], [-11.129, -1.004, -17.088], [-6.316, -3.383, -16.998], [-6.816, -1.29, -16.943], [-8.714, -2.224, -16.898], [-5.939, 1.208, -15.845], [-7.143, -7.615, -15.774], [-11.514, -5.202, -15.768], [-7.97, -3.798, -15.769], [-2.942, -2.205, -15.738], [-7.729, 0.215, -15.745], [-9.504, -0.669, -15.75], [-5.373, -6.678, -15.734], [-1.226, -1.223, -15.709], [-4.69, -3.19, -15.701], [-3.653, -5.662, -15.683], [-9.065, -5.964, -14.6], [-5.438, -0.953, -14.527], [-8.179, 1.888, -14.114], [-10.212, -2.991, -13.856], [-13.019, -3.638, -13.803], [-6.27, -4.201, -13.816], [-11.184, -0.365, -13.779], [-2.118, 0.102, -13.618], [-2.269, -2.433, -12.42], [-6.717, -2.068, -12.283], [-6.692, -6.36, -11.984], [-9.203, -2.323, -11.136], [-4.754, 2.304, -11.079], [-4.161, -6.77, -11.015], [-8.885, 2.314, -10.931], [-4.436, -2.186, -10.709], [-9.036, -0.018, -9.384], [-9.025, -4.532, -9.322], [-4.525, -8.941, -9.247], [-4.485, 0.238, -9.223], [-4.473, -4.572, -9.213], [-11.249, -4.493, -7.786], [-11.212, -0.014, -7.788], [-6.771, -4.514, -7.826], [-6.798, -0.009, -7.832], [-2.249, 0.024, -7.768], [-6.75, 2.25, -6.324], [-11.251, -2.25, -6.324], [-6.75, -6.751, -6.324], [-6.75, -2.25, -6.324], [-2.25, -2.25, -6.324], [-4.5, 2.25, -4.631], [-9.0, -2.25, -4.631], [-4.5, -6.751, -4.631], [-4.5, -2.25, -4.631], [-9.0, 2.25, -4.631], [-9.0, -4.501, -2.94], [-9.0, 0.0, -2.94], [-4.5, -4.501, -2.94], [-4.5, 0.0, -2.94], [0.0, 0.0, -2.94], [-11.251, -4.501, -1.47], [-11.251, 0.0, -1.47], [-6.75, -4.501, -1.47], [-6.75, 0.0, -1.47], [-2.25, 0.0, -1.47], [-6.75, 2.25, 0.0], [-11.251, -2.25, 0.0], [-6.75, -6.751, 0.0], [-6.75, -2.25, 0.0], [-2.25, -2.25, 0.0], [-4.5, 2.25, 1.693], [-9.0, -2.25, 1.693], [-4.5, -6.751, 1.693], [-4.5, -2.25, 1.693], [-9.0, 2.25, 1.693], [-9.0, -4.501, 3.384], [-9.0, 0.0, 3.384], [-4.5, -4.501, 3.384], [-4.5, 0.0, 3.384], [0.0, 0.0, 3.384], [-11.251, -4.501, 4.854], [-11.251, 0.0, 4.854], [-6.75, -4.501, 4.854], [-6.75, 0.0, 4.854], [-2.25, 0.0, 4.854], [-6.75, 2.25, 6.324], [-11.251, -2.25, 6.324], [-6.75, -6.751, 6.324], [-6.75, -2.25, 6.324], [-2.25, -2.25, 6.324], [-4.461, 2.462, 8.089], [-8.996, -2.353, 8.129], [-4.489, -6.678, 7.985], [-4.535, -2.272, 8.088], [-9.011, 2.018, 7.91], [-0.115, -0.109, 9.314], [-8.772, -0.155, 9.816], [-4.447, -4.516, 9.827], [-4.358, 0.122, 9.65], [-9.205, -4.297, 10.232], [-6.697, 1.126, 10.822], [-2.114, -1.06, 10.816], [-11.804, -4.31, 11.152], [-6.714, -6.092, 11.279], [-11.048, -0.278, 11.612], [-5.179, -2.274, 12.008], [-7.084, 2.636, 12.865], [-3.536, -6.944, 12.863], [-9.337, -2.092, 12.884], [-2.549, 0.341, 12.865], [-7.743, -0.975, 12.875], [-5.212, -7.953, 12.941], [-8.13, -4.494, 12.959], [-9.792, -5.549, 12.912], [-5.932, -0.05, 12.946], [-1.522, -2.437, 12.954], [-4.802, -4.556, 12.961], [-8.805, 2.308, 14.146], [-4.221, 0.096, 14.204], [-3.812, -1.966, 14.218], [-10.971, -2.219, 14.227], [-6.439, -4.428, 14.26], [-6.82, -2.33, 14.273], [-2.385, -4.618, 14.28], [-6.058, -6.531, 14.297], [-4.612, 2.129, 14.361], [-8.348, 0.295, 14.38], [-0.122, -0.171, 14.425], [-10.568, -4.271, 14.44], [-5.316, -2.18, 15.76], [-9.446, -2.0, 15.738], [-7.251, 2.483, 15.747], [-2.74, 0.228, 15.758], [-9.887, 0.049, 15.802], [-4.907, -4.238, 15.745], [-3.479, -6.887, 15.76], [-7.583, -6.689, 15.797], [-1.27, -2.393, 15.776], [-12.106, -4.449, 15.861], [-7.94, -4.612, 15.784], [-5.73, -0.11, 15.792], [-6.48, 1.204, 17.266], [-8.709, -3.296, 17.259], [-1.981, -1.065, 17.275], [-4.218, -5.568, 17.257], [-10.583, -4.233, 17.282], [-8.354, 0.25, 17.259], [-6.092, -6.501, 17.253], [-3.855, -2.005, 17.236], [-4.589, 2.129, 17.262], [-6.833, -2.357, 17.238], [-0.101, -0.143, 17.298], [-2.341, -4.636, 17.282], [-5.719, -0.125, 18.747], [-7.962, -4.622, 18.746], [-1.221, -2.383, 18.76], [-3.466, -6.872, 18.758], [-7.22, 2.504, 18.76], [-9.469, -1.996, 18.752], [-2.725, 0.259, 18.749], [-4.971, -4.249, 18.743], [-9.84, -5.559, 18.758], [-7.593, -1.06, 18.747], [-5.35, -7.806, 18.762], [-3.103, -3.309, 18.756], [-4.227, 0.066, 20.235], [-6.471, -4.432, 20.232], [-8.719, 2.314, 20.243], [-10.965, -2.184, 20.24], [-4.604, 2.131, 20.254], [-6.849, -2.366, 20.242], [-0.099, -0.12, 20.255], [-2.351, -4.619, 20.252], [-10.579, -4.25, 20.259], [-8.33, 0.251, 20.254], [-6.091, -6.498, 20.245], [-3.843, -1.997, 20.243], [-7.207, 2.499, 21.723], [-9.455, -1.992, 21.718], [-2.715, 0.254, 21.714], [-4.966, -4.244, 21.708], [-5.734, -0.115, 21.728], [-7.977, -4.613, 21.718], [-1.226, -2.364, 21.718], [-3.478, -6.871, 21.712], [-7.603, -6.682, 21.727], [-5.353, -2.182, 21.729], [-12.088, -4.438, 21.733], [-9.836, 0.071, 21.733], [-6.458, 1.183, 23.228], [-8.719, -3.292, 23.213], [-1.983, -1.041, 23.213], [-4.218, -5.557, 23.2], [-10.597, -4.24, 23.223], [-8.337, 0.247, 23.225], [-6.096, -6.498, 23.197], [-3.861, -1.971, 23.213], [-4.58, 2.12, 23.23], [-6.842, -2.353, 23.227], [-0.099, -0.112, 23.2], [-2.335, -4.621, 23.207], [-5.694, -0.115, 24.749], [-7.97, -4.623, 24.668], [-1.228, -2.371, 24.673], [-3.465, -6.874, 24.686], [-7.199, 2.501, 24.702], [-9.463, -1.977, 24.71], [-2.731, 0.242, 24.743], [-4.971, -4.24, 24.678], [-9.831, -5.56, 24.715], [-7.576, -1.05, 24.75], [-5.352, -7.81, 24.684], [-3.107, -3.292, 24.676]]}, "structure_relaxed_in_r2scan": {"lattice_angstrom": [[-9.0, 4.501, 0.0], [-4.5, -9.002, 0.0], [1.083, 1.103, 44.858]], "species": ["C", "Mo", "C", "Mo", "Mo", "Mo", "C", "Mo", "Mo", "Mo", "C", "Mo", "Mo", "Mo", "Mo", "Mo", "Mo", "Mo", "Mo", "C", "C", "C", "C", "Mo", "C", "Mo", "Mo", "Mo", "Mo", "C", "C", "Mo", "C", "Mo", "Mo", "Mo", "Se", "Se", "Te", "Cd", "Cd", "Se", "Se", "Se", "Cd", "Cd", "Cd", "Te", "Te", "Te", "Te", "Te", "Cd", "Cd", "Cd", "Cd", "Cd", "Se", "Se", "Se", "Se", "Se", "Cd", "Cd", "Cd", "Cd", "Cd", "Te", "Te", "Te", "Te", "Te", "Cd", "Cd", "Cd", "Cd", "Cd", "Se", "Se", "Se", "Se", "Se", "Cd", "Cd", "Cd", "Cd", "Cd", "Te", "Te", "Te", "Te", "Te", "Cd", "Cd", "Cd", "Cd", "Cd", "Se", "Se", "Se", "Se", "Se", "Cd", "Cd", "Cd", "Cd", "Cd", "Te", "Te", "Te", "Te", "Te", "Cd", "Cd", "Cd", "Cd", "Cd", "Se", "Se", "Se", "Te", "Se", "Se", "Mo", "Mo", "Mo", "Mo", "C", "C", "Mo", "C", "Mo", "Mo", "Mo", "C", "C", "Mo", "C", "C", "Mo", "Mo", "Mo", "Mo", "Mo", "Mo", "Mo", "C", "Mo", "Mo", "Mo", "C", "Mo", "Mo", "C", "Mo", "C", "Mo", "Mo", "C", "C", "C", "C", "Mo", "Mo", "Mo", "Mo", "Mo", "Mo", "Mo", "Mo", "Mo", "Mo", "Mo", "Mo", "Mo", "Mo", "Mo", "Mo", "C", "C", "C", "C", "C", "C", "C", "C", "Mo", "Mo", "Mo", "Mo", "Mo", "Mo", "Mo", "Mo", "Mo", "Mo", "Mo", "Mo", "Mo", "Mo", "Mo", "Mo", "C", "C", "C", "C", "C", "C", "C", "C", "Mo", "Mo", "Mo", "Mo", "Mo", "Mo", "Mo", "Mo", "Mo", "Mo", "Mo", "Mo", "Mo", "Mo", "Mo", "Mo", "C", "C", "C", "C"], "cartesian_positions_angstrom": [[-9.828, 1.223, -18.741], [-7.211, -7.622, -18.683], [-7.578, -5.545, -18.722], [-3.483, -5.735, -18.675], [-11.641, -5.338, -18.614], [-4.889, -3.12, -18.627], [-12.056, -3.292, -18.683], [-5.727, 0.98, -18.603], [-1.252, -1.189, -18.616], [-9.482, -0.864, -18.583], [-5.379, -1.065, -18.581], [-7.89, -3.461, -18.564], [-6.019, -5.43, -17.273], [-8.374, 1.488, -17.253], [-2.326, -3.44, -17.273], [-3.752, -0.854, -17.207], [-4.623, -7.994, -17.254], [-9.03, -5.697, -17.192], [-10.599, -3.063, -17.171], [-4.19, 1.194, -17.137], [-8.652, 3.509, -17.092], [-11.106, -1.004, -17.117], [-6.308, -3.395, -17.034], [-6.732, -1.286, -16.882], [-8.666, -2.211, -16.961], [-5.904, 1.187, -15.854], [-7.125, -7.612, -15.772], [-11.491, -5.203, -15.778], [-7.961, -3.79, -15.811], [-2.955, -2.196, -15.73], [-7.732, 0.235, -15.742], [-9.476, -0.718, -15.78], [-5.326, -6.723, -15.73], [-1.231, -1.243, -15.688], [-4.703, -3.168, -15.7], [-3.656, -5.647, -15.694], [-9.034, -5.967, -14.583], [-5.52, -1.007, -14.491], [-8.188, 1.883, -14.108], [-10.154, -3.021, -13.923], [-12.971, -3.64, -13.773], [-6.24, -4.218, -13.824], [-11.175, -0.398, -13.795], [-2.09, 0.117, -13.61], [-2.302, -2.432, -12.402], [-6.803, -2.095, -12.285], [-6.749, -6.392, -11.957], [-9.258, -2.297, -11.083], [-4.805, 2.301, -11.045], [-4.203, -6.738, -10.992], [-8.916, 2.328, -10.926], [-4.49, -2.182, -10.713], [-9.02, 0.006, -9.351], [-9.029, -4.516, -9.3], [-4.538, -8.924, -9.24], [-4.482, 0.23, -9.203], [-4.475, -4.546, -9.177], [-11.261, -4.493, -7.774], [-11.209, -0.005, -7.773], [-6.775, -4.512, -7.807], [-6.792, -0.007, -7.81], [-2.253, 0.023, -7.754], [-6.75, 2.25, -6.324], [-11.251, -2.25, -6.324], [-6.75, -6.751, -6.324], [-6.75, -2.25, -6.324], [-2.25, -2.25, -6.324], [-4.5, 2.25, -4.631], [-9.0, -2.25, -4.631], [-4.5, -6.751, -4.631], [-4.5, -2.25, -4.631], [-9.0, 2.25, -4.631], [-9.0, -4.501, -2.94], [-9.0, 0.0, -2.94], [-4.5, -4.501, -2.94], [-4.5, 0.0, -2.94], [0.0, 0.0, -2.94], [-11.251, -4.501, -1.47], [-11.251, 0.0, -1.47], [-6.75, -4.501, -1.47], [-6.75, 0.0, -1.47], [-2.25, 0.0, -1.47], [-6.75, 2.25, 0.0], [-11.251, -2.25, 0.0], [-6.75, -6.751, 0.0], [-6.75, -2.25, 0.0], [-2.25, -2.25, 0.0], [-4.5, 2.25, 1.693], [-9.0, -2.25, 1.693], [-4.5, -6.751, 1.693], [-4.5, -2.25, 1.693], [-9.0, 2.25, 1.693], [-9.0, -4.501, 3.384], [-9.0, 0.0, 3.384], [-4.5, -4.501, 3.384], [-4.5, 0.0, 3.384], [0.0, 0.0, 3.384], [-11.251, -4.501, 4.854], [-11.251, 0.0, 4.854], [-6.75, -4.501, 4.854], [-6.75, 0.0, 4.854], [-2.25, 0.0, 4.854], [-6.75, 2.25, 6.324], [-11.251, -2.25, 6.324], [-6.75, -6.751, 6.324], [-6.75, -2.25, 6.324], [-2.25, -2.25, 6.324], [-4.457, 2.486, 8.073], [-8.993, -2.316, 8.083], [-4.483, -6.674, 7.987], [-4.524, -2.216, 8.095], [-9.01, 1.955, 7.913], [-0.055, -0.143, 9.246], [-8.742, -0.225, 9.931], [-4.406, -4.484, 9.804], [-4.285, 0.194, 9.725], [-9.178, -4.02, 10.35], [-6.668, 1.175, 10.791], [-2.039, -1.085, 10.819], [-11.817, -4.282, 11.163], [-6.727, -6.028, 11.268], [-11.083, -0.315, 11.604], [-5.123, -2.285, 11.958], [-7.084, 2.625, 12.846], [-3.545, -6.936, 12.841], [-9.335, -2.096, 12.875], [-2.575, 0.376, 12.826], [-7.759, -0.98, 12.836], [-5.233, -7.92, 12.936], [-8.144, -4.481, 12.989], [-9.787, -5.563, 12.894], [-5.934, -0.065, 12.92], [-1.556, -2.431, 12.972], [-4.806, -4.523, 13.019], [-8.81, 2.307, 14.101], [-4.214, 0.107, 14.182], [-3.85, -1.954, 14.227], [-11.002, -2.22, 14.238], [-6.444, -4.416, 14.294], [-6.806, -2.323, 14.262], [-2.388, -4.629, 14.247], [-6.098, -6.507, 14.297], [-4.596, 2.13, 14.37], [-8.354, 0.3, 14.394], [-0.122, -0.179, 14.4], [-10.604, -4.26, 14.406], [-5.312, -2.173, 15.79], [-9.468, -2.007, 15.734], [-7.22, 2.48, 15.729], [-2.716, 0.241, 15.735], [-9.892, 0.051, 15.801], [-4.914, -4.221, 15.78], [-3.501, -6.901, 15.762], [-7.591, -6.688, 15.827], [-1.282, -2.402, 15.752], [-12.11, -4.46, 15.859], [-7.942, -4.61, 15.804], [-5.739, -0.12, 15.769], [-6.484, 1.192, 17.263], [-8.731, -3.294, 17.26], [-1.99, -1.06, 17.265], [-4.214, -5.578, 17.27], [-10.594, -4.247, 17.288], [-8.358, 0.251, 17.264], [-6.089, -6.504, 17.276], [-3.848, -2.003, 17.272], [-4.613, 2.121, 17.281], [-6.847, -2.36, 17.259], [-0.134, -0.125, 17.271], [-2.342, -4.645, 17.293], [-5.716, -0.126, 18.753], [-7.97, -4.619, 18.748], [-1.21, -2.391, 18.729], [-3.473, -6.889, 18.763], [-7.238, 2.497, 18.752], [-9.485, -1.991, 18.751], [-2.748, 0.254, 18.755], [-4.992, -4.247, 18.741], [-9.853, -5.565, 18.774], [-7.603, -1.059, 18.763], [-5.359, -7.818, 18.776], [-3.1, -3.318, 18.762], [-4.239, 0.063, 20.25], [-6.483, -4.432, 20.24], [-8.728, 2.307, 20.246], [-10.968, -2.192, 20.245], [-4.617, 2.134, 20.272], [-6.857, -2.37, 20.26], [-0.117, -0.127, 20.273], [-2.363, -4.625, 20.26], [-10.593, -4.257, 20.274], [-8.332, 0.242, 20.281], [-6.107, -6.502, 20.252], [-3.85, -2.011, 20.247], [-7.212, 2.488, 21.731], [-9.463, -2.002, 21.729], [-2.719, 0.247, 21.712], [-4.959, -4.264, 21.706], [-5.736, -0.116, 21.749], [-7.993, -4.614, 21.734], [-1.256, -2.369, 21.713], [-3.486, -6.88, 21.714], [-7.61, -6.685, 21.74], [-5.357, -2.197, 21.744], [-12.094, -4.445, 21.752], [-9.842, 0.069, 21.751], [-6.477, 1.184, 23.236], [-8.735, -3.296, 23.227], [-2.005, -1.05, 23.216], [-4.224, -5.575, 23.21], [-10.617, -4.251, 23.26], [-8.362, 0.262, 23.263], [-6.112, -6.507, 23.221], [-3.885, -1.986, 23.241], [-4.582, 2.117, 23.237], [-6.836, -2.38, 23.264], [-0.111, -0.118, 23.217], [-2.342, -4.63, 23.227], [-5.709, -0.142, 24.724], [-7.97, -4.635, 24.678], [-1.237, -2.37, 24.676], [-3.485, -6.892, 24.707], [-7.219, 2.51, 24.722], [-9.478, -1.975, 24.724], [-2.759, 0.235, 24.746], [-4.981, -4.265, 24.691], [-9.835, -5.57, 24.736], [-7.59, -1.06, 24.77], [-5.374, -7.826, 24.702], [-3.114, -3.306, 24.692]]}}], "notes_on_the_results": {"notes": ["in cell 1 the two interfaces together are rich in the semiconductor's anions, as the search could choose among a face's endings and add atoms; a real contact with fewer to draw on could have another barrier", "at electron barriers under 0.14 eV the Fermi level is inside r²SCAN's own conduction band, whose electrons may hold the barrier up", "the search could add or remove atoms at the chemical potentials given, as if from a reservoir, and the interface energy includes what that gained; had the two crystals been their only source, with pure elements left over or the alloy's proportions shifted, the same cells would give 2.31 J/m², or less if those elements reacted in turn", "along (001) this ordered alloy is a stack of pure planes, and the search tried only three of each face's four endings, so which parent compound's layer meets the contact, and a surplus of up to a plane, may come from that limit or from only a slight preference"]}, "run_times": ["structure search with the learned potential PET-MAD (230 atoms): 1,243 s on 16 vCPUs (AMD EPYC).", "r²SCAN relaxation in our DFT code (230 atoms): 474 s on 60 vCPUs (Intel Xeon).", "r²SCAN single point in our DFT code (230 atoms): 2,442 s on 60 vCPUs (Intel Xeon)."]}